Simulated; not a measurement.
{"material": "amorphous Al₇₀Mg₃₀ oxide", "family": "amorphous high-κ oxides", "design": {"base": "Al", "second": "Mg", "second_percent": 30, "third": null, "third_percent": 0, "fourth": null, "fourth_percent": 0, "nitrogen": 0}, "nominal_atomic_percent": {"Al": 29.79, "Mg": 12.77, "O": 57.45}, "method": "One cell of this glass, which learned potentials quenched from the melt and DFT then relaxed. One cell's values scatter about the glass's. Springs kept the hot anions from pairing. So fast a quench leaves more disorder than a real glass has, and the composition may really crystallise or unmix. VASP then calculated the cells in r²SCAN+rVV10 at one k-point, without spin. A cell counts as relaxed if no force is over 0.15 eV/Å. A learned potential proposes how the ions follow a strain or a field, and directions in which it slides are pinned. That can leave one cell's modulus a fifth too high. The moduli are Voigt's averages, an upper bound. Neighbours are counted within 1.32 times the cation's usual distance to its three nearest anions, and their means are over the cations. The mean bond length averages each kind of bond's median. The formation energy is from the elements' crystals and molecules, whose runs had their own cutoff and k-meshes, with no correction. The electrons' responses are plain r²SCAN's. The spectrum is of independent electrons on a finer mesh, with the empty bands raised by HSE06's shift. Tauc's line is fitted where α is 30,000 to 200,000 per cm, and no gap is given where it ends well below the cells' lowest transitions. The index is at 633 nm, from ε∞ in a finite field, with that spectrum's dispersion.", "check_against_measurements": {"summary": "Against measurements on dense films and bulk glasses of oxides and oxynitrides, this method's mean error, and its root-mean-square error in a change, were: density 1% low and 5% (45 cases); Young's modulus 18% low and 21% (29 cases); index 1% high and 3% (34 cases); dielectric constant κ 3% low and 37% (76 cases); Tauc gap 13% low and 23% (31 cases, and 1 with no value). Over amorphous materials of all sorts, they were 1% high and 2% for 50 bond lengths, and 1% high and 13% for 53 coordination numbers. No formation energy or thermal conductivity was compared.", "properties": {"density": {"bar": "met", "least_change_taken_as_resolved": "12%"}, "Young's modulus": {"bar": "missed, with an error in a change of 21% (23% among films), against a bar of 11% and 64% for predicting no change", "least_change_taken_as_resolved": "26%"}, "refractive index": {"bar": "missed, with an error in a change of 4.1% among films, against a bar of 3.5% and 19% for predicting no change", "least_change_taken_as_resolved": "7%"}, "dielectric constant κ": {"bar": "missed, with an error in a change of 37% (45% among films), against a bar of 15% and 90% for predicting no change", "least_change_taken_as_resolved": "57%"}, "Tauc gap": {"bar": "missed, with an error in a change of 23%, against a bar of 9% and 39% for predicting no change", "least_change_taken_as_resolved": "26%"}, "mean bond length": {"bar": "missed, with an error in a change of 2.7% among films, against a bar of 2% and 22% for predicting no change", "least_change_taken_as_resolved": "4%"}, "mean coordination number": {"bar": "missed, with an error in a change of 13% (15% among films), against a bar of 10% and 69% for predicting no change", "least_change_taken_as_resolved": "17%"}}}, "atoms_in_the_cell": {"Al": 30, "Mg": 13, "O": 58}, "density_g_per_cm3": 3.099, "youngs_modulus_gpa": 135.727, "mean_coordination": 4.628, "mean_bond_length_angstrom": 1.874, "formation_energy_ev_per_atom": -3.14, "static_dielectric_constant": 8.835, "refractive_index": 1.672, "tauc_gap_ev": 5.247, "bulk_modulus_gpa": 107.612, "shear_modulus_gpa": 52.616, "electronic_dielectric_constant": 2.752, "hse06_gap_between_levels_at_gamma_ev": 4.928, "failures": [], "structure_from_the_learned_potential": {"cubic_cell_side_angstrom": 10.327, "positions_angstrom": {"Al": [[2.131, 5.732, 8.409], [7.781, 6.645, 7.444], [4.538, 6.032, 6.776], [5.43, 3.373, 8.218], [2.515, 6.814, 1.183], [5.481, 7.736, 4.375], [7.937, 1.26, 5.854], [10.059, 6.417, 2.343], [4.83, 4.241, 1.889], [7.037, 0.156, 1.028], [0.451, 3.773, 2.905], [1.129, 8.191, 3.761], [0.542, 7.736, 9.65], [2.658, 9.502, 0.049], [4.315, 1.068, 1.703], [6.932, 0.924, 8.485], [2.913, 0.361, 4.592], [1.147, 3.183, 8.601], [5.266, 8.426, 1.284], [0.5, 1.459, 6.079], [2.693, 3.068, 3.984], [7.308, 5.398, 3.308], [7.198, 4.611, 0.017], [9.203, 9.267, 7.618], [7.752, 7.558, 10.126], [5.395, 3.344, 5.031], [3.895, 0.423, 7.742], [3.131, 3.385, 6.966], [4.738, 6.107, 9.917], [8.722, 1.252, 3.114]], "Mg": [[1.809, 8.904, 6.971], [9.95, 5.109, 10.154], [0.002, 6.497, 6.45], [9.377, 1.852, 0.205], [2.559, 2.752, 0.452], [8.247, 8.445, 4.539], [8.778, 4.06, 5.005], [5.924, 0.298, 4.064], [8.693, 3.795, 7.906], [2.469, 5.947, 4.765], [9.651, 9.084, 1.237], [1.33, 0.82, 2.394], [6.293, 8.83, 7.151]], "O": [[1.522, 1.523, 4.587], [6.85, 4.219, 4.491], [1.566, 2.432, 7.103], [3.857, 6.441, 8.449], [1.436, 4.335, 4.285], [2.742, 9.786, 8.672], [5.045, 4.268, 6.737], [0.81, 2.253, 9.969], [6.103, 6.834, 7.006], [9.398, 2.817, 3.44], [3.327, 10.102, 6.17], [4.493, 2.706, 1.099], [7.733, 0.931, 10.004], [2.642, 5.173, 6.669], [4.145, 2.171, 8.008], [7.063, 1.044, 2.519], [3.659, 8.074, 0.561], [5.513, 10.272, 8.19], [5.604, 4.529, 9.551], [2.004, 9.624, 3.51], [9.462, 7.036, 0.587], [6.949, 7.011, 3.762], [8.658, 5.299, 6.613], [9.891, 9.132, 9.241], [0.214, 4.618, 8.347], [9.077, 5.48, 3.518], [9.802, 8.118, 3.105], [7.943, 0.185, 7.248], [2.685, 3.998, 8.94], [9.253, 2.437, 6.232], [9.758, 0.655, 1.801], [1.261, 8.647, 0.709], [0.244, 4.862, 1.598], [1.315, 7.491, 5.337], [3.673, 2.671, 5.426], [1.873, 2.759, 2.355], [6.022, 7.139, 0.254], [6.597, 4.772, 1.728], [8.578, 3.595, 10.131], [8.879, 7.889, 6.423], [6.288, 9.08, 5.222], [1.071, 7.25, 7.967], [7.665, 8.243, 8.497], [4.143, 0.987, 3.453], [4.955, 8.589, 2.959], [1.662, 6.791, 2.743], [4.297, 4.006, 3.546], [1.57, 6.26, 10.108], [5.316, 10.195, 0.856], [8.61, 0.255, 4.552], [2.767, 0.66, 0.969], [7.924, 5.87, 9.235], [4.24, 6.744, 5.153], [6.981, 2.633, 8.037], [3.868, 5.55, 1.096], [0.259, 10.158, 6.727], [7.641, 8.861, 1.075], [6.349, 1.798, 5.325]]}}, "structure_relaxed_by_dft": {"cubic_cell_side_angstrom": 10.323, "positions_angstrom": {"Al": [[2.123, 5.722, 8.394], [7.777, 6.648, 7.437], [4.532, 6.033, 6.77], [5.428, 3.373, 8.218], [2.504, 6.814, 1.176], [5.48, 7.739, 4.376], [7.933, 1.253, 5.854], [10.049, 6.411, 2.342], [4.83, 4.244, 1.889], [7.036, 0.155, 1.025], [0.452, 3.775, 2.919], [1.126, 8.191, 3.752], [0.542, 7.726, 9.638], [2.658, 9.493, 0.046], [4.311, 1.069, 1.694], [6.926, 0.928, 8.482], [2.911, 0.354, 4.589], [1.143, 3.171, 8.597], [5.264, 8.423, 1.281], [0.503, 1.453, 6.077], [2.699, 3.067, 3.988], [7.309, 5.4, 3.315], [7.195, 4.615, 0.02], [9.196, 9.265, 7.622], [7.748, 7.555, 10.114], [5.392, 3.343, 5.032], [3.891, 0.418, 7.739], [3.129, 3.385, 6.964], [4.732, 6.11, 9.908], [8.723, 1.244, 3.118]], "Mg": [[1.807, 8.893, 6.962], [9.968, 5.087, 10.16], [10.319, 6.503, 6.423], [9.37, 1.857, 0.217], [2.559, 2.76, 0.453], [8.248, 8.448, 4.536], [8.771, 4.052, 5.013], [5.916, 0.3, 4.062], [8.684, 3.817, 7.915], [2.469, 5.95, 4.758], [9.651, 9.074, 1.225], [1.33, 0.825, 2.391], [6.288, 8.828, 7.149]], "O": [[1.528, 1.524, 4.591], [6.846, 4.221, 4.496], [1.568, 2.422, 7.102], [3.849, 6.443, 8.439], [1.436, 4.335, 4.296], [2.742, 9.771, 8.664], [5.043, 4.27, 6.74], [0.806, 2.265, 9.984], [6.096, 6.834, 6.997], [9.396, 2.812, 3.446], [3.328, 10.086, 6.166], [4.492, 2.71, 1.098], [7.733, 0.936, 10.001], [2.643, 5.17, 6.661], [4.144, 2.168, 8.007], [7.068, 1.034, 2.521], [3.661, 8.067, 0.558], [5.51, 10.267, 8.191], [5.601, 4.533, 9.548], [1.996, 9.627, 3.5], [9.447, 7.018, 0.586], [6.95, 7.013, 3.767], [8.661, 5.3, 6.607], [9.884, 9.125, 9.249], [0.217, 4.612, 8.345], [9.079, 5.477, 3.526], [9.794, 8.113, 3.097], [7.94, 0.187, 7.251], [2.682, 3.993, 8.926], [9.253, 2.427, 6.238], [9.758, 0.649, 1.802], [1.268, 8.622, 0.709], [0.254, 4.858, 1.607], [1.317, 7.495, 5.33], [3.677, 2.671, 5.429], [1.876, 2.761, 2.361], [6.019, 7.142, 0.246], [6.594, 4.783, 1.732], [8.578, 3.601, 10.134], [8.875, 7.891, 6.415], [6.287, 9.085, 5.223], [1.062, 7.241, 7.956], [7.669, 8.241, 8.485], [4.134, 0.992, 3.445], [4.958, 8.594, 2.957], [1.656, 6.79, 2.737], [4.301, 4.004, 3.546], [1.564, 6.247, 10.096], [5.314, 10.192, 0.852], [8.613, 0.247, 4.553], [2.761, 0.658, 0.963], [7.916, 5.864, 9.218], [4.234, 6.751, 5.151], [6.982, 2.639, 8.032], [3.863, 5.548, 1.093], [0.258, 10.151, 6.734], [7.645, 8.858, 1.068], [6.35, 1.797, 5.319]]}}, "run_times": ["melt and quench on the learned potential PET-MAD-S 1.6 (with VASP's single points, to correct its pressure), 6 runs (99 to 101 atoms): 5,243 to 6,718 s each on 4 vCPUs (AMD EPYC, Intel Xeon).", "r²SCAN+rVV10 relaxation in VASP, 6 runs (99 to 101 atoms): 217 to 277 s each on 16 vCPUs (AMD EPYC).", "r²SCAN response to a field in VASP, 4 runs (101 atoms): 596 to 1,041 s each on 16 vCPUs (AMD EPYC).", "r²SCAN+rVV10 force constants in VASP, 4 runs (101 atoms): 514 to 866 s each on 16 vCPUs (AMD EPYC).", "r²SCAN+rVV10 elastic constants in VASP, 6 runs (99 to 101 atoms): 547 to 1,217 s each on 16 vCPUs (AMD EPYC, Intel Xeon).", "HSE06 levels in VASP, 4 runs (101 atoms): 83 to 197 s each on 16 vCPUs (AMD EPYC, Intel Xeon).", "r²SCAN optical spectrum in VASP, 4 runs (101 atoms): 398 to 662 s each on 16 vCPUs (AMD EPYC)."]}